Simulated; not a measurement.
{"formula": "AgNiSbS3", "space_group": "P2_12_12_1", "property": "point defect", "of": {"defect": "interstitial S"}, "method": {"name": "HSE06 supercell at one k-point, with the atoms held where r²SCAN left them after a search in PBEsol, and corrected for its size", "program": "VASP 6.6.1, with our DFT code for the band gap and the permittivities, and pydefect 0.10.1 for the correction"}, "notes": ["Charges from 0 to −2 were calculated, in a supercell of 96 atoms whose images lie 12.8 Å apart. There, at one mean-value k-point, away from Γ, VASP relaxed ten defect structures with PBEsol, and then, with r²SCAN, the best at each charge that the defect held. A relaxation stops, often at its first step in the second functional, once it is predicted to gain under 4 meV more in the first or 8 meV in the second, and that gain is counted. One that runs out of steps may have up to 50 meV left. The size correction (after Kumagai and Oba) uses a static permittivity of 15 to 21 by axis.", "Only its likeliest places were calculated, so a lower one may have been missed. Only the nearest neighbours are listed, so longer bonds may be left out.", "The remaining notes are on the crystal's structure and ground state.", "r²SCAN puts Cu's and Ag's filled d levels too high, so such a compound's gap is typically 0.6 to 1.1 eV too narrow, and can close."], "caution": "Some of these results are doubtful; see the notes after them.", "structure": {"cell": {"a": 5.075, "b": 7.727, "c": 13.024}, "sites": [["Ag", "4a", 0.0277, 0.1283, 0.4399], ["Ni", "4a", 0.018, 0.6125, 0.7445], ["Sb", "4a", -0.0054, 0.1524, 0.1333], ["S", "4a", 0.1638, 0.1246, 0.911], ["S", "4a", 0.1952, 0.3563, 0.7097], ["S", "4a", 0.2126, 0.6047, 0.8942]], "relaxed_in": "r²SCAN", "starting_structure": "a calculated one from the Open Quantum Materials Database"}, "values": {"host_band_gap_eV": 1.72, "stable_charges": [0, -2], "further_charges_may_be_stable": true, "transition_levels": [{"charges": "0/-2", "above_valence_band_eV": 1.61, "below_conduction_band_eV": 0.11}]}, "ground_state": {"method": "r²SCAN", "program": "our DFT code", "energy_above_hull_meV_per_atom": 33, "magnetic_order": "none"}, "notes_on_the_results": {"notes": ["VASP then ran HSE06 on three of the defect's structures and on the perfect cell, with the atoms held. Those are the states that were stable in r²SCAN or might become so, and the hybrid hasn't tested any other charge. The valence-band top is the perfect cell's highest level, moved by r²SCAN's step from its k-point to the true top, and the gap of 1.7 eV is HSE06's by our DFT code. These values leave out spin–orbit coupling, which narrows the ground state's gap by 0.02 eV.", "As the Fermi level rises through the gap, the defect's charge goes from 0 to −2. (0/−2) lies 1.61 eV above the valence-band top and 0.11 eV below the conduction-band bottom. It takes more than one electron at once (negative U), and there the charge −1 lies 0.15 eV higher. No positive state was found to be stable in the gap.", "Counting from the valence-band top, the study from r²SCAN's energies, in the same gap, has (0/−2) at 1.46 eV. Not all of that study's levels are settled.", "At a charge of −2, it has 2 Ni at 2.37 to 2.76 Å, 1 Ag at 2.52 Å, 2 Sb at 2.58 to 2.72 Å and 1 S at 2.89 Å. At a charge of 0, it has 1 S at 2.02 Å and 1 Sb at 2.44 Å, and one Ag atom has moved 0.7 Å away from it.", "At a charge of −1, HSE06 leaves a force of 0.8 eV/Å, net of any in the perfect cell, on an atom of a localised state that misses being stable by 0.15 eV, so that state might gain up to some tenths of an eV by relaxing.", "This method has missed carriers that trap themselves on low-spin Co in its oxides, so it may miss one on Ni here, and a level near a band edge may in truth be deeper. No run was made at a positive charge, since the search stops where PBEsol shows no level of the defect's own for more holes, so such a state isn't ruled out. That near the conduction-band bottom, and at so high a charge, (0/−2) may not lie in the gap at all, given the error of the correction for the cell's size. Not every starting structure settled in the search for a distortion that traps a hole at a charge of −2, so a lower state at a charge of −1 may have been missed."], "on_the_method": {"known_error": "This sort of defect wasn't checked systematically, but donors' levels deeper than 0.1 eV were 0.3 eV from measured ones on average, and anion vacancies' 0.5 eV."}}, "run_times": {"this_property": ["Our DFT code, r²SCAN single point (24 atoms, 24 k-points): 36 s on 4 vCPUs (Intel Xeon).", "Our DFT code, HSE06 single point with band energies (24 atoms, 30 k-points, bands at 7 k-points): 3.8 min on 32 vCPUs (AMD EPYC).", "Our DFT code, r²SCAN single point with band energies (24 atoms, 48 k-points, bands at 4 k-points): 69 s on 4 vCPUs (Intel Xeon).", "Our DFT code, r²SCAN DFPT Γ-point phonons, permittivity and Born charges with their ground state (24 atoms, 80 k-points, further k-points of its own for the field's response): 9.6 min on 16 vCPUs (Intel Xeon).", "pydefect, finite-size charge corrections, 9 runs: 2 to 3 s each on 4 vCPUs, summing to 20 s.", "Its runs, timed or not, include those on the perfect crystal, and the semilocal search for the defect's structures."]}}